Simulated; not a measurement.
{"series": "WOI* → WO* + I*, on the clean faces of conductors", "what_changes": "the face", "about": "These values are gathered from the members' own records, and the series may have further members that aren't given here. A pair of members is compared in the methods that have both. The methods disagree on it if two put it in opposite orders, each by more than any stated margin, and it's otherwise too close to tell if one is within that margin. Signs are counted likewise. A percentage is null where the mean size is within the margin. Agreement between methods doesn't show that they're right.", "quantities": [{"quantity": "the reaction's energy, in eV", "methods_and_checks": ["Plane-wave PAW DFT. rev-vdW-DF2 made the structures and vibrations, from starts that learned potentials proposed, and r²SCAN+rVV10, optB88-vdW and RPBE are single points on those structures. optB88-vdW is close kin to rev-vdW-DF2, so their agreement shows little, and RPBE has no dispersion, so it binds large fragments too weakly. A star marks what is adsorbed. Each fragment is alone in its cell on a clean face, where a film that grows is crowded and rough. Energies are electronic, with no zero-point energy unless they say so. Against 9 binding energies of H, O and small molecules on Ru, Rh and Ir, derived from measurements, the mean absolute error was 0.33 eV (29% of the mean size) in rev-vdW-DF2, 0.49 (43%) in r²SCAN+rVV10, 0.33 (29%) in optB88-vdW and 0.29 (25%) in RPBE. In rev-vdW-DF2, all of them were too strong. RPBE's error is mostly that of NH₃ and two alkanes, which it binds too weakly or not at all. In rev-vdW-DF2, 7 differences between them of over 0.2 eV (0.61 on average) were 25% off, and 100% had the right sign. So rev-vdW-DF2 missed our pass mark (0.2 eV and 25%, with differences under 50% off and 85% right in sign). Trends between faces are barely tested. No measured case had a halogen, a precursor or a large ligand, or was on Mo or a compound. In all 26 whole reactions that were checked against tabulated enthalpies (of metal halides, carbonyls and RuO₄), all four methods put the way from the gaseous precursor to the film too far uphill, by a mean 1.6 to 1.9 eV a molecule (47% to 57% of the mean size). Their spread doesn't show this error, and how it's shared among the steps is unknown."], "members": [{"member": "W(110)", "rev-vdW-DF2": 0.29, "r²SCAN+rVV10": 0.27, "optB88-vdW": 0.35, "RPBE": 0.36}, {"member": "tetragonal WSi₂(112)", "rev-vdW-DF2": 0.16, "r²SCAN+rVV10": 0.28, "optB88-vdW": 0.17, "RPBE": -0.11}], "agreement": {"margin": 0.05, "all methods but RPBE": {"on_each_member's_sign": {"agree": 2, "disagree": 0}, "on_each_pair's_order": {"agree": 0, "disagree": 0, "too_close_to_tell": 1}}, "all methods": {"on_each_member's_sign": {"agree": 1, "disagree": 1}, "on_each_pair's_order": {"agree": 0, "disagree": 0, "too_close_to_tell": 1}}, "r²SCAN+rVV10 against rev-vdW-DF2": {"on_each_member's_sign": {"agree": 2, "disagree": 0}, "on_each_pair's_order": {"agree": 0, "disagree": 0, "too_close_to_tell": 1}, "mean_difference": 0.05, "mean_absolute_difference_as_percent_of_the_mean_size": 31.1, "mean_absolute_difference_in_changes_between_members_as_percent_of_their_mean_size": 107.7}, "optB88-vdW against rev-vdW-DF2": {"on_each_member's_sign": {"agree": 2, "disagree": 0}, "on_each_pair's_order": {"agree": 1, "disagree": 0}, "mean_difference": 0.035, "mean_absolute_difference_as_percent_of_the_mean_size": 15.6, "mean_absolute_difference_in_changes_between_members_as_percent_of_their_mean_size": 38.5}, "RPBE against rev-vdW-DF2": {"on_each_member's_sign": {"agree": 1, "disagree": 1}, "on_each_pair's_order": {"agree": 1, "disagree": 0}, "mean_difference": -0.1, "mean_absolute_difference_as_percent_of_the_mean_size": 75.6, "mean_absolute_difference_in_changes_between_members_as_percent_of_their_mean_size": 261.5}}}, {"quantity": "the barrier, as the rise from the reactants to the highest of them, the top and the products, in eV", "methods_and_checks": ["Plane-wave PAW DFT. rev-vdW-DF2 made the structures and vibrations, from starts that learned potentials proposed, and r²SCAN+rVV10, optB88-vdW and RPBE are single points on those structures. optB88-vdW is close kin to rev-vdW-DF2, so their agreement shows little, and RPBE has no dispersion, so it binds large fragments too weakly. A star marks what is adsorbed. Each fragment is alone in its cell on a clean face, where a film that grows is crowded and rough. Energies are electronic, with no zero-point energy unless they say so. Against 15 barriers of small molecules on Ru, Rh, Ir and NiAl, derived from measurements (three are those of functionals that match molecular beams, one of them RPBE), the mean absolute error was 0.41 eV (46% of the mean size) in rev-vdW-DF2, 0.50 (55%) in r²SCAN+rVV10, 0.35 (39%) in optB88-vdW and 0.16 (18%) in RPBE. On average rev-vdW-DF2 put the 7 from the gas 0.56 eV (77%) too low, the 5 splittings on the surface 0.29 eV (31%) too low and the 3 recombinations 0.28 eV (22%) too high. In rev-vdW-DF2, 29 differences between them of over 0.2 eV (0.87 on average) were 58% off, and 86% had the right sign. So rev-vdW-DF2 missed our pass mark (0.2 eV and 25%, with differences under 50% off and 85% right in sign). RPBE met it. Trends between faces are barely tested. No measured case had a halogen, a precursor or a large ligand, or was on Mo or a silicide. In all 26 whole reactions that were checked against tabulated enthalpies (of metal halides, carbonyls and RuO₄), all four methods put the way from the gaseous precursor to the film too far uphill, by a mean 1.6 to 1.9 eV a molecule (47% to 57% of the mean size). Their spread doesn't show this error, and how it's shared among the steps is unknown."], "members": [{"member": "W(110)", "rev-vdW-DF2": 0.29, "r²SCAN+rVV10": 0.27, "optB88-vdW": 0.35, "RPBE": 0.36}, {"member": "tetragonal WSi₂(112)", "note": "The top moves distant atoms of the slab by up to 0.47 Å, so its energy may include a change of the face itself.", "rev-vdW-DF2": 0.56, "r²SCAN+rVV10": 0.65, "optB88-vdW": 0.58, "RPBE": 0.56}], "agreement": {"margin": 0.05, "all methods but RPBE": {"on_each_member's_sign": {"agree": 2, "disagree": 0}, "on_each_pair's_order": {"agree": 1, "disagree": 0}}, "all methods": {"on_each_member's_sign": {"agree": 2, "disagree": 0}, "on_each_pair's_order": {"agree": 1, "disagree": 0}}, "r²SCAN+rVV10 against rev-vdW-DF2": {"on_each_member's_sign": {"agree": 2, "disagree": 0}, "on_each_pair's_order": {"agree": 1, "disagree": 0}, "mean_difference": 0.035, "mean_absolute_difference_as_percent_of_the_mean_size": 12.9, "mean_absolute_difference_in_changes_between_members_as_percent_of_their_mean_size": 40.7}, "optB88-vdW against rev-vdW-DF2": {"on_each_member's_sign": {"agree": 2, "disagree": 0}, "on_each_pair's_order": {"agree": 1, "disagree": 0}, "mean_difference": 0.04, "mean_absolute_difference_as_percent_of_the_mean_size": 9.4, "mean_absolute_difference_in_changes_between_members_as_percent_of_their_mean_size": 14.8}, "RPBE against rev-vdW-DF2": {"on_each_member's_sign": {"agree": 2, "disagree": 0}, "on_each_pair's_order": {"agree": 1, "disagree": 0}, "mean_difference": 0.035, "mean_absolute_difference_as_percent_of_the_mean_size": 8.2, "mean_absolute_difference_in_changes_between_members_as_percent_of_their_mean_size": 25.9}}}]}